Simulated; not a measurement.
{"formula": "CaPt5As", "space_group": "R-3", "property": "optical response and colour of a metal", "method": {"name": "r²SCAN", "program": "dft", "known_error": "In our tests on 21 metals, its reflectance near 633 nm missed the measured one by 4 percentage points in the median, but by 19 to 28 in copper, TiN and AuAl₂, and in an earlier test by 38 in VN."}, "notes": ["The spectrum is that of independent particles, without local fields or spin–orbit coupling. The free electrons' damping isn't calculated, but taken as 0.1 eV. The transitions between bands are smeared by 0.1 eV, and their lifetimes, which would smooth peaks and dips, are left out.", "A reflectance is a flat surface's at normal incidence, and the colour is that of its mirror reflection in daylight. They and ε are means over polarisations. The film is free-standing and has that mean ε, and the sunlight is AM1.5G. The sphere is far smaller than the wavelength, and a value for a range is a mean over photon energy.", "The lowest plasmon is taken as the first energy at which ε₁ rises through zero with an ε₂ under 2, or under 5 if that zero is sharp."], "structure": {"cell": {"a": 5.296, "c": 30.024}, "sites": [["Ca", "3a", 0, 0, 0], ["Ca", "3b", 0, 0, 0.5], ["Pt", "6c", 0, 0, 0.1658], ["Pt", "6c", 0, 0, 0.3172], ["Pt", "18f", 0.0013, 0.4253, 0.5753], ["As", "6c", 0, 0, 0.3961]], "relaxed_in": "r²SCAN", "starting_structure": "a calculated one, made by putting other elements into a structure from the Materials Project or the Crystallography Open Database and relaxing it with the learned potential PET-OMat"}, "values": {"unscreened_plasma_energy_of_free_electrons_eV": 2.29, "polarisation_of_plasmon_and_onset": "none, as they are those of the mean ε", "lowest_plasmon_eV": null, "interband_onset_eV": null, "reflectance_percent": {"450 nm": 55, "550 nm": 59, "633 nm": 59, "650 nm": 59}, "permittivity_at_633_nm": {"ε1": -1.7, "ε2": 25}, "interband_ε2": {"0.5 eV": 86, "0.75 eV": 53, "1 eV": 50, "1.25 eV": 40, "1.5 eV": 31, "2 eV": 25, "3 eV": 15, "5 eV": 6.9}, "plasmonic_quality_−ε1/ε2_at_633_nm": 0.07, "colour_CIELAB": {"L*": 81, "a*": 0, "b*": 3, "C*": 3}, "sunlight_absorbed_by_an_opaque_piece_percent": 39, "daylight_through_a_10_nm_film_percent": 19, "width_of_hyperbolic_range_eV": 0.0, "absorption_of_a_small_sphere_in_water_um2_per_um3": {"400 to 700 nm": 14, "700 to 1350 nm": 4.0}, "mean_interband_ε2_from_800_to_2500_nm": 49}, "ground_state": {"method": "r²SCAN", "program": "dft", "energy_above_hull_meV_per_atom": 26, "magnetic_order": "none"}, "notes_on_the_results": {"notes": ["The free electrons' plasma energy is 2.29 eV (2.2 across c and 2.4 along c). The mean ε₁ first rises through zero at 0.17 eV, but with an ε₂ of 233 that is too damped to count as a plasmon. The mean ε has no plasmon up to 24 eV.", "The mean ε₂ of the transitions between bands is already over 1 at 0.3 eV, the lowest energy that is looked at, so no onset is given.", "At 633 nm, by axis, ε is 0.17 + 25i across c and −5.6 + 25i along c. Depending on the polarisation, it reflects 57% across c and 61% along c, a contrast of 4 points.", "The absorption of a small sphere of it in water has no strong, clear peak between 0.5 and 5 eV, but rises to 69 μm² per μm³ by 5 eV. The sphere's plasmon needs ε₁ near −3.5 and a small ε₂.", "From 5.53 eV to 7.22 eV, ε₁ is negative for one polarisation and positive for another, and that is the widest of several such stretches. But to count as hyperbolic it has to be larger in size than ε₂ in both, and no such range is 0.05 eV wide. Within that stretch it comes nearest at 6.80 eV, where ε is −0.98 + 4.7i across c and 0.80 + 5.0i along c."]}, "run_times": {"this_property": ["r²SCAN single point with independent-particle optics (14 atoms, 256 k-points, 248 bands, k·p interpolation between the k-points): 65 s on 16 vCPUs (AMD EPYC)."]}}